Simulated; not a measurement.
{"material": "amorphous SiO₂/largely crystalline HfO₂ with an oxide layer of 75% B and 25% Hg", "family": "dipole layers between amorphous silica and largely crystalline hafnia", "design": {"dopant": "Hg", "codopant": "B", "share": 75}, "added_cations_1e14_per_cm2": {"B": 5.44, "Hg": 1.81}, "method": "Learned potentials made this structure. NEP89 quenched the two films, and PET-MAD relaxed them, and then, with every mass set to 25 u, melted the middle of the stack at 5000 K, held it at 3200 K for 4.5 ps, cooled it to 1400 K in 9 ps and then to 100 K, and relaxed it. r²SCAN at 500 eV (PAW, Γ point, dipole correction) then relaxed it for up to 12 steps, towards 0.12 eV/Å. Atoms tagged 0 stayed where the potentials put them, and those tagged 2 moved as one body. The undoped stacks' and crystalline oxides' values were calculated beforehand in the DFT code, with the same PAW files. A threshold shift is the vacuum step of a blank, which is the same stack with a layer of HfO₂, less this stack's.", "check_against_measurements": "This method missed its check: for six elements, differences between mean shifts were 0.32 V off, where 0.25 was allowed and predicting no change gives 0.44. That supports a large change's direction, and not its size. The other quantities are unchecked. No measured shift was compared for B. No measured shift was compared for Hg.", "limits": "There is no silicon channel, gate metal or fixed charge, and the layer was put at the interface by hand. The potentials have no explicit long-range electrostatics. PET-MAD's energies favour large dipoles more than r²SCAN's do, so it probably exaggerates differences between layers. The slab's free faces can set its gap. The melt's height is fixed by an assumed volume for each oxide, which the added thickness mostly repeats.", "note": "This is one small glass. Its step scatters from glass to glass by 0.6 to 1.2 V, depending on the layer, so only the mean of many is a prediction. A state's shares are as the DFT code divides it among the atoms, and another division would give other shares.", "zero_of_the_shifts": "The blank only adds HfO₂ to HfO₂, which should shift nothing, yet its vacuum step lies 0.26 ± 0.05 V from that of the stack with no layer, for an unknown cause. So the zero of these shifts is unsure by about that much, and those from the blank were mostly more negative than the measured ones.", "threshold_shift_of_all_cells_V": {"mean": -0.563, "standard_error": 0.1, "cells": 96, "mean_from_the_stack_with_no_layer": -0.303}, "r2SCAN": {"vacuum_step_hafnia_less_silica_eV": -0.588, "slab_gap_eV": 1.424, "highest_filled_state_shares": {"O": 0.95, "Si": 0.0, "Hf": 0.05, "B": 0.0, "Hg": 0.0}, "lowest_empty_state_shares": {"O": 0.44, "Si": 0.0, "Hf": 0.02, "B": 0.03, "Hg": 0.51}, "threshold_shift_V": -1.267, "largest_force_left_eV_per_angstrom": 0.081, "dopants": {"B": {"effective_coordination_number": 2.94, "oxygen_bond_angstrom": 1.377, "share_of_its_oxygens_on_Si": 0.12, "share_of_its_oxygens_on_Hf": 0.88}, "Hg": {"effective_coordination_number": 2.89, "oxygen_bond_angstrom": 2.202, "share_of_its_oxygens_on_Si": 0.0, "share_of_its_oxygens_on_Hf": 1.0}}, "Si_O_Si_bridges": 46, "oxygens_on_one_Si": 4, "O_O_bonds": 0}, "structure_from_the_learned_potentials": {"cell_angstrom": [10.5, 10.5, 29.0], "elements": "O O O O O O O O O O Si O O Si O Si O Si Si Si O O Si O Si Si O O O O O O O O O Si Si Si Si O O O O Si Si Si Si O O O O O O Si O Si Si Si O Si Si O O O Si O O O O O O O Hf O O Hf O O O Hf Hf O Hf O Hf Hf Hf Hf O Hf O O Hf O O O Hf Hf Hf O O O O O O O O O O O O Hf Hf O Hf Hf O O O Hf O O Hf O O O O O Hf O O O O O O Hf O O Hf O O O O Hf O B B B O O O O B Hg O O O O B Hg O O B", "tags": "0000001010011001100101110011100000010111111100110101001010111010101111111112112222111122112121221122222111122212112212111111212121221221221122221111111111111111111", "positions_angstrom": [[5.554, 1.892, 6.4], [6.562, 4.452, 5.892], [10.26, 9.547, 7.838], [0.335, 1.472, 8.956], [4.855, 10.169, 7.765], [3.696, 0.195, 5.424], [10.431, 5.344, 13.088], [0.95, 10.071, 5.511], [1.384, 8.934, 12.824], [6.982, 8.707, 7.866], [5.445, 3.518, 6.695], [3.496, 6.992, 14.312], [4.53, 0.698, 11.782], [2.313, 3.588, 6.328], [0.058, 5.784, 8.103], [3.645, 6.958, 9.86], [2.758, 5.449, 12.393], [0.138, 5.9, 6.489], [1.889, 1.726, 8.56], [3.862, 6.598, 12.794], [4.656, 7.613, 8.67], [2.041, 7.026, 9.425], [0.173, 8.42, 13.825], [7.956, 3.688, 9.75], [2.177, 0.62, 5.884], [10.296, 10.442, 9.166], [6.511, 3.74, 11.959], [1.963, 0.896, 12.062], [8.594, 2.072, 11.687], [8.821, 9.131, 5.807], [3.919, 3.954, 6.237], [5.776, 3.847, 8.284], [0.394, 7.495, 6.139], [2.238, 0.575, 7.493], [6.264, 9.827, 5.624], [5.937, 0.286, 11.09], [7.304, 8.705, 6.252], [3.23, 1.537, 11.297], [0.769, 5.973, 9.572], [9.544, 7.824, 12.811], [8.873, 0.028, 9.946], [6.393, 5.711, 10.256], [3.826, 7.56, 11.394], [2.808, 4.566, 11.04], [7.601, 5.665, 6.335], [6.919, 4.729, 9.088], [8.664, 0.457, 11.527], [7.217, 10.386, 12.028], [7.612, 5.646, 7.957], [3.842, 5.327, 10.019], [9.173, 5.46, 5.888], [9.98, 0.059, 12.33], [2.057, 3.175, 7.876], [10.387, 9.056, 6.295], [0.852, 9.775, 10.249], [5.102, 0.3, 6.281], [6.544, 5.37, 11.853], [5.566, 8.991, 8.63], [1.38, 4.594, 10.245], [0.97, 10.137, 11.836], [7.361, 2.792, 10.96], [7.103, 7.134, 5.798], [5.395, 6.022, 12.744], [1.957, 2.213, 5.462], [9.532, 6.351, 12.158], [1.336, 4.87, 5.978], [5.735, 9.521, 10.124], [8.016, 5.859, 12.24], [3.314, 3.125, 11.565], [10.114, 6.433, 10.629], [2.971, 1.454, 9.71], [6.398, 1.646, 10.319], [4.983, 3.771, 17.251], [6.34, 6.519, 17.951], [7.904, 6.49, 16.256], [1.417, 7.203, 22.043], [3.297, 5.007, 17.143], [5.353, 2.396, 15.846], [8.416, 5.837, 23.519], [10.167, 4.538, 23.148], [4.919, 1.954, 22.046], [4.919, 5.834, 23.516], [10.407, 5.351, 19.306], [5.783, 5.224, 16.016], [8.642, 2.653, 18.182], [9.87, 0.044, 16.507], [6.665, 9.787, 23.145], [6.67, 4.541, 23.146], [8.548, 6.782, 19.467], [6.487, 0.454, 19.493], [6.665, 8.314, 21.754], [1.663, 4.508, 19.633], [1.416, 1.952, 22.048], [0.7, 6.383, 17.55], [1.416, 8.643, 23.568], [8.415, 0.585, 23.523], [2.405, 6.492, 16.006], [8.098, 7.904, 17.719], [10.165, 9.788, 23.146], [3.168, 3.064, 21.762], [10.167, 3.064, 21.76], [8.414, 8.644, 23.566], [4.92, 3.394, 23.573], [1.338, 7.042, 19.968], [1.427, 10.013, 19.313], [4.665, 9.826, 19.64], [4.959, 1.772, 19.978], [4.913, 0.585, 23.518], [10.167, 8.314, 21.756], [3.167, 8.315, 21.756], [7.979, 9.524, 16.343], [8.416, 7.202, 22.041], [3.273, 5.645, 19.37], [10.178, 9.53, 14.814], [4.916, 7.202, 22.042], [3.168, 4.538, 23.148], [10.206, 3.869, 17.825], [1.418, 5.833, 23.517], [10.139, 0.937, 18.502], [4.953, 8.354, 18.361], [9.912, 8.832, 17.787], [1.429, 4.958, 14.997], [1.228, 8.17, 18.343], [3.485, 10.026, 17.483], [8.418, 3.395, 23.573], [8.897, 1.726, 16.421], [10.164, 5.785, 21.561], [4.916, 4.506, 19.284], [8.417, 1.952, 22.048], [6.949, 9.057, 18.921], [1.416, 3.392, 23.576], [3.159, 0.536, 21.562], [4.862, 7.042, 19.973], [3.167, 5.787, 21.562], [10.162, 0.536, 21.563], [3.304, 0.826, 19.25], [4.916, 8.642, 23.569], [6.664, 0.536, 21.562], [6.912, 5.236, 19.498], [1.465, 0.397, 16.478], [1.414, 0.584, 23.52], [6.668, 5.786, 21.559], [6.67, 3.065, 21.759], [3.165, 9.79, 23.147], [6.349, 1.138, 17.605], [2.374, 9.905, 16.669], [6.637, 9.6, 16.063], [0.674, 0.693, 19.331], [8.076, 1.649, 19.86], [3.204, 7.297, 18.037], [1.443, 1.722, 19.886], [6.092, 0.189, 15.434], [0.659, 5.696, 14.187], [1.565, 3.081, 17.39], [0.714, 7.057, 14.593], [3.462, 2.349, 17.899], [1.966, 8.599, 16.352], [8.668, 4.27, 19.735], [6.676, 6.024, 16.582], [2.637, 2.397, 14.704], [6.953, 3.805, 17.971], [5.88, 8.576, 16.539], [5.936, 1.265, 16.268]]}, "structure_after_r2SCAN": {"cell_angstrom": [10.5, 10.5, 29.0], "elements": "O O O O O O O O O O Si O O Si O Si O Si Si Si O O Si O Si Si O O O O O O O O O Si Si Si Si O O O O Si Si Si Si O O O O O O Si O Si Si Si O Si Si O O O Si O O O O O O O Hf O O Hf O O O Hf Hf O Hf O Hf Hf Hf Hf O Hf O O Hf O O O Hf Hf Hf O O O O O O O O O O O O Hf Hf O Hf Hf O O O Hf O O Hf O O O O O Hf O O O O O O Hf O O Hf O O O O Hf O B B B O O O O B Hg O O O O B Hg O O B", "tags": "0000001010011001100101110011100000010111111100110101001010111010101111111112112222111122112121221122222111122212112212111111212121221221221122221111111111111111111", "positions_angstrom": [[5.554, 1.892, 6.4], [6.562, 4.452, 5.892], [10.26, 9.547, 7.838], [0.335, 1.472, 8.956], [4.855, 10.169, 7.765], [3.696, 0.195, 5.424], [10.579, 5.271, 13.048], [0.95, 10.071, 5.511], [1.43, 8.902, 12.717], [6.982, 8.707, 7.866], [5.445, 3.518, 6.695], [3.657, 7.23, 14.148], [4.541, 0.717, 11.784], [2.313, 3.588, 6.328], [0.058, 5.784, 8.103], [3.658, 6.942, 9.807], [2.86, 5.528, 12.356], [0.138, 5.9, 6.489], [1.889, 1.726, 8.56], [3.983, 6.688, 12.677], [4.656, 7.613, 8.67], [2.056, 7.001, 9.398], [0.258, 8.371, 13.738], [7.957, 3.676, 9.736], [2.177, 0.62, 5.884], [10.296, 10.442, 9.166], [6.496, 3.717, 11.935], [1.98, 0.909, 12.088], [8.598, 2.061, 11.676], [8.821, 9.131, 5.807], [3.919, 3.954, 6.237], [5.776, 3.847, 8.284], [0.394, 7.495, 6.139], [2.238, 0.575, 7.493], [6.264, 9.827, 5.624], [5.945, 0.282, 11.087], [7.304, 8.705, 6.252], [3.237, 1.554, 11.302], [0.794, 5.945, 9.555], [9.596, 7.735, 12.807], [8.875, 0.009, 9.944], [6.448, 5.723, 10.266], [3.903, 7.607, 11.295], [2.854, 4.582, 11.038], [7.601, 5.665, 6.335], [6.919, 4.729, 9.088], [8.669, 0.449, 11.516], [7.224, 10.38, 12.031], [7.612, 5.646, 7.957], [3.881, 5.315, 9.995], [9.173, 5.46, 5.888], [9.999, 0.052, 12.306], [2.057, 3.175, 7.876], [10.387, 9.056, 6.295], [0.884, 9.795, 10.224], [5.102, 0.3, 6.281], [6.615, 5.343, 11.846], [5.566, 8.991, 8.63], [1.426, 4.581, 10.25], [0.994, 10.151, 11.803], [7.366, 2.778, 10.942], [7.103, 7.134, 5.798], [5.486, 6.063, 12.705], [1.957, 2.213, 5.462], [9.608, 6.259, 12.152], [1.336, 4.87, 5.978], [5.734, 9.522, 10.125], [8.115, 5.712, 12.261], [3.306, 3.138, 11.634], [10.151, 6.391, 10.623], [2.97, 1.489, 9.722], [6.412, 1.626, 10.301], [5.327, 4.101, 17.014], [6.597, 6.963, 17.559], [8.116, 6.953, 15.832], [1.697, 7.696, 21.659], [3.621, 5.351, 16.901], [5.148, 2.779, 15.303], [8.696, 6.33, 23.135], [10.447, 5.031, 22.764], [5.199, 2.447, 21.662], [5.199, 6.328, 23.131], [10.631, 5.86, 19.021], [6.079, 5.513, 15.723], [8.959, 3.133, 17.763], [10.072, 0.446, 16.101], [6.945, 10.28, 22.761], [6.95, 5.034, 22.762], [8.804, 7.25, 19.043], [6.732, 0.938, 19.108], [6.945, 8.807, 21.369], [1.914, 5.004, 19.298], [1.696, 2.445, 21.663], [0.94, 6.837, 17.218], [1.696, 9.136, 23.184], [8.695, 1.078, 23.138], [2.618, 6.755, 15.81], [8.346, 8.361, 17.296], [10.445, 10.282, 22.762], [3.448, 3.557, 21.378], [10.447, 3.557, 21.376], [8.694, 9.137, 23.181], [5.2, 3.887, 23.188], [1.599, 7.539, 19.589], [1.689, 10.478, 18.914], [4.921, 10.256, 19.221], [5.215, 2.228, 19.577], [5.193, 1.078, 23.134], [10.447, 8.807, 21.372], [3.447, 8.808, 21.372], [8.145, 10.087, 15.993], [8.696, 7.695, 21.657], [3.575, 6.097, 19.052], [10.286, 9.504, 14.713], [5.196, 7.696, 21.657], [3.448, 5.031, 22.764], [10.442, 4.419, 17.461], [1.698, 6.326, 23.132], [10.494, 1.424, 18.01], [5.213, 8.767, 17.958], [10.136, 9.329, 17.468], [1.774, 4.958, 14.837], [1.474, 8.642, 17.972], [3.648, 10.469, 17.046], [8.698, 3.888, 23.188], [9.138, 2.157, 16.016], [10.444, 6.278, 21.176], [5.222, 4.933, 18.953], [8.697, 2.445, 21.664], [7.187, 9.559, 18.462], [1.696, 3.885, 23.192], [3.439, 1.029, 21.177], [5.146, 7.495, 19.574], [3.447, 6.28, 21.178], [10.442, 1.029, 21.179], [3.562, 1.224, 18.94], [5.196, 9.136, 23.185], [6.944, 1.03, 21.178], [7.208, 5.708, 19.159], [1.787, 0.802, 15.676], [1.694, 1.077, 23.136], [6.948, 6.279, 21.174], [6.95, 3.558, 21.375], [3.445, 10.283, 22.762], [6.27, 1.826, 17.146], [2.622, 10.269, 16.159], [6.814, 10.084, 15.672], [0.95, 1.159, 18.932], [8.345, 2.068, 19.364], [3.45, 7.714, 17.65], [1.696, 2.178, 19.512], [6.199, 0.648, 15.04], [0.895, 5.648, 14.064], [1.794, 3.623, 17.333], [0.9, 7.021, 14.463], [3.64, 2.742, 17.542], [2.154, 8.986, 15.956], [8.936, 4.732, 19.43], [6.928, 6.418, 16.215], [2.978, 2.556, 14.985], [7.278, 4.263, 17.623], [6.095, 9.027, 16.121], [5.881, 1.705, 15.819]]}, "run_times": ["melt and quench of 2 cells with the learned potential PET-MAD, 64 runs (163 atoms): 2,008 to 6,392 s each on 4 vCPUs (AMD EPYC, Intel Xeon).", "r²SCAN relaxation, 120 runs (163 atoms): 135 to 1,587 s each on 16 vCPUs (AMD EPYC, Intel Xeon).", "HSE06 single point, 3 runs (163 atoms): 745 to 1,022 s each on 16 vCPUs (Intel Xeon)."]}